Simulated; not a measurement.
{"fragment": "RhCl(PF3)2", "formula": "RhP2ClF6", "covered_by": "O*, 8 in the cell, or 5.1 a nm²", "face": "Rh(111)", "about": "Part of a network of reactions for the thermal atomic layer deposition of Rh on itself. The slab was cut from the crystal at rev-vdW-DF2's lattice (a = 3.811 Å), and is 6.6 Å thick, with its lowest 50% of atoms held. In rev-vdW-DF2's tests of this slab with Cl, CO and an adatom, a finer k-mesh than the energies' moved an energy of adsorption by up to 0.01 eV (0.6%), a wider cell (where the site was the same) by 0.04 eV (2.1%), and more held layers by 0.06 eV (3.0%), where the percentages are of those energies' mean size. The clean slab has no moment in rev-vdW-DF2, but r²SCAN+rVV10 has a magnetic state that is 3 meV an atom lower, which isn't used.", "method": "Plane-wave PAW DFT in our DFT code. rev-vdW-DF2 made the structures and vibrations, from starts that learned potentials proposed, and r²SCAN+rVV10, optB88-vdW and RPBE are single points on those structures. optB88-vdW is close kin to rev-vdW-DF2, so their agreement shows little. RPBE has no dispersion, so it binds large fragments too weakly, to the slab and to each other. A star marks what is adsorbed. Energies are electronic, with no zero-point energy unless they say so. PET-MAD ran with D3 dispersion. The slab is Rh100, with its lowest 50 atoms held, in a cell of 1.57 nm² by 25 Å, with a dipole correction. Its k-mesh is 2×2 shifted for structures and 3×3 for energies, which are extrapolated from a Gaussian smearing of 0.2 eV. Each energy had a search for lower electronic states. rev-vdW-DF2's also tested for a magnet, and the other methods have spin only where it found one. In a bond or a structure the slab's atoms are marked (s) and the layer's (l), and z is from the slab's highest atom under the layer alone. Atoms count as bonded within 1.22 times the sum of their covalent radii plus 0.1 Å, and hollows of different stacking aren't told apart. Wavenumbers are with the slab held still, so by the reduced mass the stretch of a bond to one of its atoms is too low, by up to about half where that atom is much the lighter. The layer is held still too, so the stretch of a heavy atom's bond to one of its light atoms can be several times too low. The layer's copies are spectators, and whatever the equation names is added to them. Every structure has that same count, which stay whole on the slab but are arranged anew, and its energy is taken against the layer alone, as its own search arranged it, which needn't be the lowest way. What is added can squeeze the spectators into the rest of a small cell, which can cost more than on a wide face at this coverage. Only a metal atom that is added, bare or in a complex, may bond to spectators, and not if one of its ligands is their like. Any other bond to one counts as another species, and so as another step. Whether such a layer would form, or last at a process's temperature, isn't tested here.", "the_layer_alone_in_rev-vdW-DF2": {"copies_by_their_bonds": {"O to 3 Rh": 8}}, "known_errors": ["Against 9 binding energies of H, O and small molecules on Ru, Rh and Ir, derived from measurements, the mean absolute error was 0.33 eV (29% of the mean size) in rev-vdW-DF2, 0.49 (43%) in r²SCAN+rVV10, 0.33 (29%) in optB88-vdW and 0.29 (25%) in RPBE. In rev-vdW-DF2, all of them were too strong. RPBE's error is mostly that of NH₃ and two alkanes, which it binds too weakly or not at all. In rev-vdW-DF2, 7 differences between them of over 0.2 eV (0.61 on average) were 25% off, and 100% had the right sign. So rev-vdW-DF2 missed our pass mark (0.2 eV and 25%, with differences under 50% off and 85% right in sign). Trends between faces are barely tested. No measured case had a halogen, a precursor or a large ligand, or was on Mo or a compound.", "In all 26 whole reactions that were checked against tabulated enthalpies (of metal halides, carbonyls and RuO₄), all four methods put the way from the gaseous precursor to the film too far uphill, by a mean 1.6 to 1.9 eV a molecule (47% to 57% of the mean size). Their spread doesn't show this error, and how it's shared among the steps is unknown.", "That check is of clean faces. Among spectators only two values were checked, water's binding among O on Ru and CO's barrier to burning among O on Rh (with 0.44 of a layer, against the measured 0.5), and the mean absolute error was 0.18 eV (20% of the mean size) in rev-vdW-DF2, 0.33 (37%) in r²SCAN+rVV10, 0.18 (21%) in optB88-vdW and 0.27 (30%) in RPBE. These are too few for a pass.", "A lower arrangement may exist. A fragment that is no step's reactant has seldom had such a start.", "Of 161 random states and tops on covered faces, a search twice as long from another seed found one lower by over 0.1 eV for 29 (18%), by 1.12 eV at most, and only a higher one for 25. It found one for 1 of the 2 that had none.", "In 14 random cases with no spin in the narrower cells, VASP's r²SCAN+rVV10 gave the saddles' heights over their two ends within 0.008 eV of this program's on average (1.0% of their mean size), and 0.04 eV at worst."], "search": "The learned potential PET-MAD relaxed 56 starts, and then 32 changes to the lowest. The starts brought the free molecule down onto the layer or into a hole in it, or took its poses from the clean face, so a lower form may lie behind a barrier. Some were set aside, as it broke up (3 starts). Another learned potential relaxed the lowest again. DFT relaxed 3 of the proposed structures.", "reaction": "RhCl(PF3)2(g) → RhCl(PF3)2*", "its_energy_eV": {"covered": {"rev-vdW-DF2": -2.65, "r²SCAN+rVV10": -3.09, "optB88-vdW": -2.77, "RPBE": -0.8, "range": "2.29 eV, 98% of their mean size (0.44 eV without RPBE)", "signs": "agree"}, "clean": {"rev-vdW-DF2": -3.33, "r²SCAN+rVV10": -3.86, "optB88-vdW": -3.39, "RPBE": -1.48}}, "rise_from_the_clean_face_eV": {"rev-vdW-DF2": 0.67, "r²SCAN+rVV10": 0.77, "optB88-vdW": 0.62, "RPBE": 0.68, "range": "0.15 eV, 22% of their mean size (0.15 eV without RPBE)", "signs": "agree"}, "entrance": "PET-MAD pressed the molecule through the layer onto the slab and lifted it off in several ways, and DFT relaxed only the highest point of the lowest one or two, with the height of its centre held and springs that keep its bonds from stretching far, which can raise it. A point whose layer then moved by over 0.8 Å is passed over, so the easiest way in may be lower. It lay 3.6 Å from the slab, and at 0.18 eV against the free molecule in rev-vdW-DF2. It was still 2.3 Å above the layer there, so that energy probably comes from bending the molecule or rearranging the layer, which weren't told apart. It may be a real cost of getting ready to bind, or may be the search's.", "in_rev-vdW-DF2": {"bonded": "Rh to 3 Rh; Cl to 1 Rh", "bonded_on_the_clean_face": "Rh to 3 Rh; Cl to 1 Rh; P to 1 Rh", "bonds_to_the_slab_Å": {"Rh1–Rh(s)": [2.59, 2.64, 2.65], "Cl2–Rh(s)": [2.37]}, "own_bonds_Å": {"Rh1–Cl2": 2.51, "Rh1–P4": 2.18, "F3–P4": 1.57, "P4–F5": 1.57, "P4–F6": 1.57, "Rh1–P8": 2.2, "F7–P8": 1.57, "P8–F9": 1.57, "P8–F10": 1.57}, "bader_charge_e": -0.06, "bader_charges_e": {"Rh1": 0.06, "Cl2": -0.36, "F3": -0.79, "P4": 2.49, "F5": -0.79, "F6": -0.78, "F7": -0.79, "P8": 2.48, "F9": -0.78, "F10": -0.79}, "work_function_eV": {"the_layer_alone": 6.08, "with_it": 5.96}, "wavenumbers_cm-1": "24 32 43 50 55 75 79 85 96 129 173 179 184 191 216 235 255 282 341 350 353 367 480 497 805 830 837 849 856 863", "to_the_nearest_spectators_Å": ["F7–O(l) 3.02", "F3–O(l) 3.08", "Rh1–O(l) 3.38"], "structure_Å": "Rh1 0.00 0.00 2.06; Cl2 2.19 1.20 2.31; F3 1.48 -2.71 3.12; P4 0.29 -1.72 3.37; F5 -0.88 -2.76 3.55; F6 0.58 -1.43 4.89; F7 -1.91 2.41 3.25; P8 -1.49 0.91 3.41; F9 -1.19 0.92 4.95; F10 -2.91 0.25 3.46; Rh(s) -1.48 -0.67 -0.04; Rh(s) 1.22 -0.67 -0.12; Rh(s) -0.13 1.67 0.02; Rh(s) 2.58 1.61 0.01; O(l) -4.14 2.46 1.21; O(l) 3.84 -2.13 1.22; O(l) -0.09 3.27 1.22"}, "doubts": ["Some of these results are doubtful; see the notes after them."], "notes_on_the_results": {"doubts": ["On PET-MAD 12 of 64 starts of RhCl(PF3)2* on the clean face broke up, so it may split as it lands. Its state is only the lowest that stayed whole."]}, "run_times": ["a search for a fragment's layers with the learned potential PET-MAD (133 atoms): 1,316 s on 16 vCPUs (AMD EPYC).", "anneals by molecular dynamics, and relaxations with a learned potential, and not DFT (108 atoms): 112 s on one shared H100.", "relaxations with a learned potential, and not DFT, 2 runs (108 to 118 atoms): 1 to 2 s each on one shared H100.", "rev-vdW-DF2 relaxation of a slab in our DFT code, 7 runs (108 to 118 atoms): 73 to 900 s each on 16 vCPUs (AMD EPYC, Intel Xeon).", "rev-vdW-DF2 single point on a slab in our DFT code, with a search for lower electronic states, 6 runs (108 to 118 atoms): 47 to 6,027 s each on 16 vCPUs (AMD EPYC, Intel Xeon).", "a search for a fragment's poses with the learned potential PET-MAD (110 atoms): 782 s on 16 vCPUs (AMD EPYC).", "a search for a fragment's poses among spectators with the learned potential PET-MAD (118 atoms): 1,311 s on 16 vCPUs (Intel Xeon).", "r²SCAN+rVV10 single point on a slab in our DFT code, with a search for lower electronic states, 4 runs (108 to 118 atoms): 278 to 1,404 s each on 16 vCPUs (AMD EPYC, Intel Xeon).", "optB88-vdW single point on a slab in our DFT code, with a search for lower electronic states, 4 runs (108 to 118 atoms): 90 to 373 s each on 16 vCPUs (AMD EPYC, Intel Xeon).", "RPBE single point on a slab in our DFT code, with a search for lower electronic states, 4 runs (108 to 118 atoms): 76 to 272 s each on 16 vCPUs (AMD EPYC, Intel Xeon).", "a run of our DFT code that needed more memory (118 atoms): 1,094 s on 16 vCPUs (AMD EPYC).", "rev-vdW-DF2 single point on a slab in our DFT code, with a search for lower electronic states (118 atoms): 491 s on 32 vCPUs (AMD EPYC).", "rev-vdW-DF2 force constants of an adsorbate by finite differences in our DFT code, 2 runs (118 atoms): 1,567 to 2,023 s each on 16 vCPUs (Intel Xeon).", "rev-vdW-DF2 relaxation with a molecule's height held in our DFT code, with the learned potential PET-MAD choosing the steps (118 atoms): 1,206 s on 16 vCPUs (Intel Xeon)."]}